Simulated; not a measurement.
{"formula": "Pd6CuSn", "space_group": "P4/mmm", "property": "relaxed structure and formation energy", "method": {"name": "r²SCAN", "program": "dft", "known_error": "On alloys and other crystals with few anions or none in our tests, it missed measured formation enthalpies by 0.05 eV per atom and volumes by 1.5% on average. Its competing phases and elements may have used any of our builds. Put on one zero, their energies agreed within 0.13 meV per atom in nine of ten, but about one magnetic run in fifty ended in another state."}, "notes": ["A learned potential took the relaxation's first steps, and DFT finished it. No distortion of lower symmetry was looked for, except any that an order of spins or orbitals brings, so the crystal may be unstable against one.", "The values with spin–orbit coupling rest on a further run, with no atom moved. All the others leave it out.", "The hull is built from a list of measured and predicted phases of these elements, in the same method. Most of those were relaxed by a learned potential and then loosely by DFT, which in a few left the potential's cell as it was.", "In our tests the cohesive energies of 22 transition metals missed by 0.4 eV per atom on average, and a compound carries its elements' errors in proportion.", "The states at the Fermi level are averaged over about 0.1 eV.", "A label such as Pd1 counts that element's sites, in the structure's order.", "The formation energy is relative to fcc Pd (ferromagnetic in r²SCAN, unlike the real metal; the moments lower that metal by about 10 meV per Pd atom), fcc Cu and grey Sn.", "Our list of phases has no other structure of this formula, so none was compared.", "r²SCAN puts grey tin, the reference for Sn, about 0.1 eV per atom too far below white tin, the metal (against the real difference in Mehl et al., arXiv:2010.07168). So a metal's formation energy can be about 0.1 eV too high for each Sn atom, as our fit to measured intermetallics also finds, with a wide scatter. That changes its energy above the hull only where elemental Sn is a competing phase."], "values": {"formation_energy_eV_per_atom": -0.254, "energy_above_hull_meV_per_atom": 42, "cohesive_energy_eV_per_atom": 4.22, "band_gap_eV": 0.0, "states_at_fermi_level_per_eV_per_atom": 0.81, "unenhanced_sommerfeld_coefficient_mJ_per_K2_per_mol_of_atoms": 1.9, "density_g_per_cm3": 11.28, "volume_Å3_per_atom": 15.1, "magnetic_order": "none", "formation_energy_with_spin_orbit_eV_per_atom": -0.251, "band_gap_with_spin_orbit_eV": 0.0, "states_at_fermi_level_with_spin_orbit_per_eV_per_atom": 0.78, "dimensions_of_bonding": 3, "is_polar": false, "nearest_neighbours_Å": {"Pd–Cu": 2.71, "Pd–Pd": 2.71, "Pd–Sn": 2.79}, "neighbours": {"Pd1": "8 Pd at 2.71 Å and 4 Cu at 2.83 Å [cuboctahedron]", "Pd2": "8 Pd at 2.79 Å and 4 Sn at 2.83 Å [cuboctahedron]", "Pd3": "8 Pd (2 at 2.71, 2 at 2.79 and 4 at 2.83 Å), 2 Cu at 2.71 Å and 2 Sn at 2.79 Å [cuboctahedron]", "Cu": "12 Pd (8 at 2.71 and 4 at 2.83 Å) [cuboctahedron]", "Sn": "12 Pd (8 at 2.79 and 4 at 2.83 Å) [cuboctahedron]"}, "shortest_distances_of_other_pairs_Å": {"Cu–Sn": 3.77}, "lowest_mixture_of_other_formulas": [{"formula": "Pd5Sn", "space_group": "Cmme", "share_of_atoms": 0.75, "formation_energy_eV_per_atom": -0.353, "structure_is_by_analogy": true}, {"formula": "PdCu", "space_group": "Pm-3m", "share_of_atoms": 0.25, "formation_energy_eV_per_atom": -0.124, "structure_is_from": "the Materials Project"}], "energy_above_that_mixture_meV_per_atom": 42}, "structure": {"cell": {"a": 4.004, "c": 7.533}, "sites": [["Pd", "1a", 0, 0, 0], ["Pd", "1b", 0, 0, 0.5], ["Pd", "4i", 0, 0.5, 0.2418], ["Cu", "1c", 0.5, 0.5, 0], ["Sn", "1d", 0.5, 0.5, 0.5]], "relaxed_in": "r²SCAN", "before_relaxation": {"source": "a calculated one from the Alexandria database", "space_group": "P4/mmm", "cell": {"a": 4.005, "c": 7.796}, "sites": [["Pd", "1a", 0, 0, 0], ["Pd", "1b", 0, 0, 0.5], ["Pd", "4i", 0, 0.5, 0.2416], ["Cu", "1c", 0.5, 0.5, 0], ["Sn", "1d", 0.5, 0.5, 0.5]]}}, "notes_on_the_results": {"notes": ["No lower state came from starting with parallel or opposed spins."]}, "run_times": {"relaxation_and_ground_state": ["The learned potential PET-MAD, first guess at the structure, which DFT may not use (8 atoms): 10 s on 4 vCPUs (AMD EPYC).", "r²SCAN single point, 10 runs: from 5 s (8 atoms, 64 k-points, spin-polarised) to 28 s (16 atoms, 144 k-points, spin-polarised, light settings) on 4 vCPUs (AMD EPYC), summing to 2.2 min.", "r²SCAN single point (16 atoms, 144 k-points, spin-polarised, light settings): 13 s on 16 vCPUs (AMD EPYC).", "r²SCAN relaxation (8 atoms, 294 k-points, 8 steps): 19 s on 4 vCPUs (AMD EPYC).", "r²SCAN relaxation (8 atoms, 720 k-points, 6 steps): 10 s on 16 vCPUs (AMD EPYC).", "r²SCAN single point with band energies (8 atoms, 384 k-points, bands at 186 k-points): 18 s on 4 vCPUs (AMD EPYC).", "r²SCAN single point with density of states (8 atoms, 144 k-points, 1,152-point k-mesh for the density of states): 12 s on 4 vCPUs (AMD EPYC).", "r²SCAN+SOC single point with density of states (8 atoms, 144 k-points, 1,152-point k-mesh for the density of states): 29 s on 16 vCPUs (Intel Xeon).", "Together these used 27 vCPU-minutes."]}}